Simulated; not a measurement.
{"formula": "BaSnTe2", "space_group": "P4/mmm", "property": "Mössbauer parameters", "of": {"nucleus": "119Sn"}, "method": {"name": "r²SCAN+rVV10", "program": "dft", "known_error": "In our tests its isomer shifts missed 27 measured ones by 0.12 mm/s on average, and its splittings were typically a quarter off, and too large for tin(II)."}, "notes": ["The parameters are for atoms at rest. Velocities are for the γ ray of 23.87 keV. The splitting has the sign of eQVzz, for the excited level's tabulated quadrupole moment Q of −132 mb (Stone, IAEA, INDC(NDS)-0833, 2021).", "The isomer shift is against CaSnO₃ or SnO₂, from the density at the nucleus by a straight line that is fitted to the measured shifts of 27 sites. How well it ranks similar crystals hasn't been tested.", "Spin–orbit coupling is left out, which can move the gradients at and beside Sn and Te. In our tests it moved some heavy elements' by next to nothing, and Bi's in Bi₂Se₃ by over half.", "The remaining notes are on the crystal's structure and ground state.", "Without spin–orbit coupling, a narrow gap in r²SCAN+rVV10 of a compound of Sb, Te, Hg or Tl can be too wide as well as too narrow.", "With spin–orbit coupling a gap in r²SCAN+rVV10 is usually too narrow, so it needn't be nearer the real one than the gap without."], "structure": {"cell": {"a": 4.753, "c": 6.727}, "sites": [["Ba", "1a", 0, 0, 0], ["Sn", "1d", 0.5, 0.5, 0.5], ["Te", "1b", 0, 0, 0.5], ["Te", "1c", 0.5, 0.5, 0]], "relaxed_in": "r²SCAN+rVV10", "starting_structure": "a calculated one from the Open Quantum Materials Database"}, "values": {"sites": {"Sn": {"isomer_shift_mm_per_s": 3.65, "quadrupole_splitting_mm_per_s": -0.05, "Vzz_1e21_V_per_m2": 0.55, "asymmetry": 0, "Vzz_axis": "along c (towards a neighbouring Te)"}}}, "ground_state": {"method": "r²SCAN+rVV10", "program": "dft", "energy_above_hull_meV_per_atom": 97, "magnetic_order": "none"}, "notes_on_the_results": {"notes": ["By Löwdin's projections, Sn's valence shell holds 1.92 s and 1.77 p electrons, of which the p orbital along the axis of Vzz holds 0.58 electrons, and the two across it 0.59 each on average. These counts move charge from anions to cations, so they compare only between sites with like neighbours, and to about 0.03 electron. In our tests an imbalance of under 0.2 electron followed the gradient poorly. In a few test crystals an s electron was worth about +3.6 mm/s of shift, and a p electron −0.4.", "The remaining notes are on the crystal's structure and ground state.", "Another structure of this formula, one built by analogy with a form of BaSnS₂, in space group P2_1/c, lies 72 meV per atom below the crystal."]}, "run_times": {"this_property": ["r²SCAN+rVV10 single point with electric field gradients (4 atoms, 256 k-points): 12 s on 4 vCPUs (Intel Xeon).", "r²SCAN+rVV10 single point (4 atoms, 256 k-points): 14 s on 4 vCPUs (Intel Xeon).", "Together these used 1.7 vCPU-minutes."]}}